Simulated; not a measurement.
{"formula": "CsAc2F7", "space_group": "Cmmm", "property": "band gap", "method": {"name": "HSE06, without phonons or spin–orbit coupling, but for the values that name the coupling", "program": "dft"}, "notes": ["The change that spin–orbit coupling makes to the gap is from HSE06 made self-consistent with it."], "values": {"band_gap_eV": 7.64, "gap_type": "direct", "valence_top_at": "Γ", "conduction_bottom_at": "Γ", "least_direct_gap_eV": 7.64, "band_gap_with_spin_orbit_eV": 7.41, "least_direct_gap_with_spin_orbit_eV": 7.41}, "structure": {"cell": {"a": 7.813, "b": 12.426, "c": 4.799}, "sites": [["Cs", "2a", 0, 0, 0], ["Ac", "4j", 0, 0.3051, 0.5], ["F", "2c", 0.5, 0, 0.5], ["F", "4i", 0, 0.2751, 0], ["F", "8q", 0.1908, 0.1446, 0.5]], "relaxed_in": "r²SCAN", "starting_structure": "a calculated one, made by putting other elements into a structure from the Materials Project or the Crystallography Open Database and relaxing it with the learned potential PET-OMat"}, "ground_state": {"method": "r²SCAN", "program": "dft", "energy_above_hull_meV_per_atom": 110, "band_gap_eV": 6.44, "band_gap_with_spin_orbit_eV": 6.25, "magnetic_order": "none"}, "notes_on_the_results": {"on_the_method": {"known_error": "In our tests on 19 halides to which it gave over 6 eV, HSE06 was 2 eV narrower than the measured gap on average."}}, "run_times": {"this_property": ["HSE06 single point with band energies (10 atoms, 36 k-points, bands at 6 k-points): 12 s on 16 vCPUs (AMD EPYC).", "HSE06 single point (10 atoms, 36 k-points): 21 s on 16 vCPUs (Intel Xeon).", "HSE06+SOC single point (10 atoms, 36 k-points): 2.8 min on 32 vCPUs (AMD EPYC).", "Together these used 98 vCPU-minutes."]}}